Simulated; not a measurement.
{"formula": "YZrF7", "space_group": "P2_1", "property": "spontaneous polarisation and its reversal", "method": {"name": "r²SCAN, by the Berry phase along a path from a relaxed non-polar structure, at 0 K", "program": "The DFT code, with our own scripts for that structure, the path, the branch and the barrier", "known_error": "In our tests on 22 ferroelectric phases, the polarisation at 0 K was typically 28% from the one measured at finite temperature and usually too high, by half or more in all five with barriers under 5 meV per atom. At worst it was 6.6 times the measured one in SrBi₂Ta₂O₉ and 3.5 times in Sn₂P₂S₆, or 1.9 and 2.3 times other published values, which we took up only after seeing those misses. No measurement tests the barrier or the field."}, "notes": ["The reference was relaxed with its symmetry held, and is given with its own axes, origin and order of sites.", "Of six far references that were found, DFT was given only the one that a learned potential, PET-OMat, chose after relaxing each itself. No value here is the potential's.", "References were sought only in the crystal's primitive cell. An antipolar order that needs a larger cell wasn't tried, and could lie far lower, even below the crystal.", "The remaining notes are on the crystal's structure and ground state.", "The gap of a halide in r²SCAN is typically 25 to 35% too narrow, by our tests."], "caution": "Some of these results are doubtful; see the notes after them.", "values": {"spontaneous_polarisation_μC_per_cm2": 0, "switching_barrier_upper_bound_meV_per_atom": 0.3, "polar_well_depth_upper_bound_meV_per_atom": 0.3, "ideal_switching_field_upper_bound_MV_per_cm": null, "reference_band_gap_eV": 6.8, "reference_energy_above_the_crystal_meV_per_atom": 0.3, "reference_structure": {"space_group": "P2_1/m", "cell": {"a": 6.01, "b": 5.819, "c": 8.231, "beta": 103.27}, "sites": [["Y", "2e", 0.1517, 0.25, 0.1891], ["Zr", "2e", 0.3171, 0.25, 0.7263], ["F", "2a", 0, 0, 0], ["F", "2e", 0.2724, 0.25, 0.4766], ["F", "2e", 0.3644, 0.25, 0.9754], ["F", "4f", 0.0854, 0.5054, 0.7053], ["F", "4f", 0.4309, 0.5142, 0.2573]]}}, "structure": {"cell": {"a": 6.038, "b": 5.767, "c": 8.218, "beta": 103.09}, "sites": [["Y", "2a", 0.1521, 0, 0.1869], ["Zr", "2a", 0.316, 0.9925, 0.7258], ["F", "2a", 0.0378, 0.2933, 0.0179], ["F", "2a", 0.0686, 0.2314, 0.7087], ["F", "2a", 0.1004, 0.721, 0.7095], ["F", "2a", 0.2657, -0.0017, 0.4759], ["F", "2a", 0.3626, 0.9909, 0.9755], ["F", "2a", 0.4375, 0.2535, 0.265], ["F", "2a", 0.4311, 0.7294, 0.2541]], "relaxed_in": "r²SCAN", "starting_structure": "a calculated one from the Materials Project"}, "ground_state": {"method": "r²SCAN", "program": "dft", "energy_above_hull_meV_per_atom": 19, "magnetic_order": "none"}, "notes_on_the_results": {"notes": ["The polarisation is under 0.3 μC/cm², which the calculation doesn't resolve, and is given as 0. The polarisation is the change from the reference, a non-polar structure halfway to the reversed crystal, on the one branch that the Berry phase follows over 6 points of a path from there to the crystal, which are interpolated and not relaxed. It is the charge that this route carries, and one that moves other atoms, or turns whole molecules, can give another size or the opposite sign.", "The energy hardly changes along the path, so the calculation can't tell whether the crystal is polar at all.", "No switching field is given, since the polarisation is under 1 μC/cm².", "The path has a gap at every point that was calculated.", "The search went on to far references, which take a large shear, or a shift of over 1.2 Å for some atom or 0.56 Å as a root mean square. Their paths' values are printed only for comparison, since a real crystal may well not switch by so long a route.", "A far one, in space group Cmcm, lies 17.8 meV per atom above the crystal. Its unrelaxed path's barrier is 17.8 meV per atom, and it carries 0.1 μC/cm².", "The remaining notes are on the crystal's structure and ground state.", "Another structure of this formula, one built by analogy in space group P2_1/c, lies 5 meV per atom below the crystal."]}, "run_times": {"this_property": ["r²SCAN relaxation, 2 runs (18 atoms): 9 s (36 k-points, 6 steps) and 12 s (144 k-points, 2 steps) on 16 vCPUs (AMD EPYC).", "r²SCAN relaxation, 2 runs (18 atoms, 36 k-points): 28 s (7 steps) and 38 s (6 steps) on 4 vCPUs (AMD EPYC).", "r²SCAN single point (18 atoms, 150 k-points): 10 s on 16 vCPUs (AMD EPYC).", "r²SCAN single point with band energies, 2 runs (18 atoms, 36 k-points): 10 s (bands at 100 k-points) and 11 s (bands at 63 k-points) on 16 vCPUs (AMD EPYC).", "r²SCAN single point with band energies, 2 runs (18 atoms, 36 k-points): 10 s (bands at 15 k-points) and 24 s (bands at 22 k-points) on 4 vCPUs.", "r²SCAN single point with Berry-phase polarisation, 16 runs (18 atoms): from 9 s (60 k-points) to 34 s (80 k-points) on 4 vCPUs, summing to 5.0 min.", "The learned potential PET-OMat, screening of polarisation-switching paths (18 atoms, 6 paths): 44 s on 4 vCPUs (AMD EPYC).", "Together these used 44 vCPU-minutes."]}}